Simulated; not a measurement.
{"formula": "CaMgMo2O8", "space_group": "I-4m2", "property": "band gap", "method": {"name": "HSE06, without phonons or spin–orbit coupling, but for the values that name the coupling", "program": "dft"}, "values": {"band_gap_eV": 5.23, "gap_type": "direct", "valence_top_at": "Γ", "conduction_bottom_at": "Γ", "least_direct_gap_eV": 5.23, "band_gap_with_spin_orbit_eV": 5.21}, "structure": {"cell": {"a": 7.093, "c": 6.541}, "sites": [["Ca", "2a", 0, 0, 0], ["Mg", "2c", 0, 0.5, 0.25], ["Mo", "2b", 0, 0, 0.5], ["Mo", "2d", 0, 0.5, 0.75], ["O", "8i", 0.2006, 0, 0.6622], ["O", "8i", 0.308, 0, 0.0804]], "relaxed_in": "r²SCAN", "starting_structure": "a calculated one from the Alexandria database"}, "ground_state": {"method": "r²SCAN", "program": "dft", "energy_above_hull_meV_per_atom": 102, "band_gap_eV": 4.16, "magnetic_order": "none"}, "notes_on_the_results": {"notes": ["The gap with spin–orbit coupling is HSE06's, less the 0.02 eV that the coupling takes from the gap in r²SCAN on this structure."], "on_the_method": {"known_error": "In our tests on 35 oxides of early transition metals to which it gave over 4 eV, HSE06's gap was always wider than the measured one, mostly an edge of absorption, by 1.0 eV on average."}}, "run_times": {"this_property": ["HSE06 single point with band energies (12 atoms, 32 k-points, bands at 1 k-point): 11 s on 16 vCPUs (AMD EPYC).", "r²SCAN+SOC single point with band energies (12 atoms, 4×4×4 k-mesh, with a search for the band edges over many further k-points): 16 s on 16 vCPUs (AMD EPYC).", "Together these used 7.2 vCPU-minutes.", "Of these, the runs added for a study of the band edges with spin–orbit coupling (methods run: r²SCAN+SOC) used 4.3 vCPU-minutes.", "A calculation may also rest on runs that weren't added for it."]}}